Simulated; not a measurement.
{"formula": "SrCa2SnO", "space_group": "P4/mmm", "property": "Bader charges", "method": {"name": "r²SCAN, with Bader's analysis of the density", "program": "our DFT code", "known_error": "In our tests on over 100 crystals, our DFT code's and VASP's mean charges of an element differed by 0.01 e in the median, and by about 0.3 e at most, in perchlorates, where our DFT code's match a calculation with all the electrons."}, "notes": ["A Bader charge is not an oxidation state: in a salt it's usually smaller, and in an alloy it also counts how the atoms share the space.", "Our own script averages the atoms' charges, and gives any maximum of the density on a bond between two like atoms of a non-metal or metalloid to those atoms.", "Electrons between the atoms, as in an electride, count as an atom's unless the density has a maximum there.", "The values leave out spin–orbit coupling."], "caution": "The crystal's structure or ground state is in some doubt; see the notes after the results.", "values": {"mean_charges_e": {"Sr": 1.33, "Ca": 1.37, "Sn": -2.51, "O": -1.57}, "mean_basin_volumes_Å3": {"Sr": 19.0, "Ca": 15.0, "Sn": 54.6, "O": 16.6}}, "structure": {"cell": {"a": 4.885, "c": 5.039}, "sites": [["Sr", "1a", 0, 0, 0], ["Ca", "2e", 0, 0.5, 0.5], ["Sn", "1c", 0.5, 0.5, 0], ["O", "1b", 0, 0, 0.5]], "relaxed_in": "r²SCAN", "starting_structure": "a calculated one, made by putting other elements into a structure from the Materials Project or the Crystallography Open Database and relaxing it with the learned potential PET-OMat"}, "ground_state": {"method": "r²SCAN", "program": "our DFT code", "energy_above_hull_meV_per_atom": 29, "magnetic_order": "none"}, "notes_on_the_results": {"notes": ["The remaining notes are on the crystal's structure and ground state.", "The ground state's bands, in r²SCAN, touch or overlap only slightly, and that functional can close a real gap."]}, "run_times": {"this_property": ["Our DFT code, r²SCAN single point with Bader charges (5 atoms, 686 k-points): 11 s on 4 vCPUs (AMD EPYC)."]}}